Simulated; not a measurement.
{"formula": "NaLiIn2Cl4", "space_group": "P1", "property": "refractive index and optical absorption", "method": {"name": "r²SCAN+rVV10 by independent particles, moved to HSE06's gap, without excitons, local fields, phonons or spin–orbit coupling", "program": "dft", "known_error": "In our tests on 54 crystals with direct gaps over 1.2 eV, it missed the refractive index measured below the gap by 3% on average, while Abbe numbers were about a quarter too high, and absorption near the edge was often only half the measured."}, "notes": ["The onsets share the error of HSE06's gap. In our tests on 31 oxides and halides of Zn, Cd, Ga, In, Ge, Sn or Sb, HSE06's gap was nearly always narrower than the measured one, by 0.55 eV on average.", "Coordinates of k are in the reciprocal axes of the conventional cell.", "The remaining notes are on the crystal's structure and ground state.", "The gap of a halide in r²SCAN+rVV10 is typically 25 to 35% too narrow, by our tests."], "values": {"refractive_index_at_long_wavelengths": 2.11, "electronic_permittivity": 4.46, "refractive_index_at_589_nm": 2.36, "refractive_index_at_589_nm_by_polarisation": {"at 50° from c": 2.11, "at 48° from a": 2.17, "at 8° from b": 2.78}, "birefringence_at_long_wavelengths": 0.275, "birefringence_at_589_nm": 0.671, "abbe_number": null, "onset_of_direct_absorption_at_1_per_μm_eV": 1.88, "onset_above_band_gap_eV": 0.02, "onset_of_direct_absorption_at_10_per_μm_eV": 2.93, "direct_absorption_at_589_nm_per_μm": 3.7, "efficiency_of_an_ideal_solar_cell_0.5_μm_thick_by_direct_absorption_percent": 24.7}, "structure": {"cell": {"a": 6.224, "b": 6.687, "c": 6.322, "alpha": 61.79, "beta": 82.06, "gamma": 63.04}, "sites": [["Na", "1a", 0, 0, 0], ["Li", "1a", 0.2103, 0.495, 0.74], ["In", "1a", 0.575, 0.0024, 0.5102], ["In", "1a", 0.7253, 0.4959, 0.3493], ["Cl", "1a", 0.1546, 0.5313, 0.3503], ["Cl", "1a", 0.1728, 0.9011, 0.6289], ["Cl", "1a", 0.5184, 0.0673, 0.9337], ["Cl", "1a", 0.8563, 0.4676, 0.9216]], "relaxed_in": "r²SCAN+rVV10", "starting_structure": "a calculated one from the Alexandria database"}, "ground_state": {"method": "r²SCAN+rVV10", "program": "dft", "energy_above_hull_meV_per_atom": 63, "magnetic_order": "none"}, "notes_on_the_results": {"notes": ["Every transition is moved up by 0.31 eV, which makes the least direct gap 1.86 eV, as in HSE06. That is also its band gap.", "The transition across r²SCAN+rVV10's least direct gap, at the zone-boundary point k = (0.5, 0, −0.5), is allowed: its Kane energy 2|p|²/m is 3.19 eV, as a mean over polarisations.", "Some polarisation reaches 1 per μm at 1.86 eV, and at 3.01 eV all of them do, a spread of 1.15 eV. The first polarisation lies at 5° from b and the last at 50° from c, 88° apart.", "Up to 9 eV, the mean ε₂, smoothed by 0.1 eV, has peaks of 4.9 at 4.8 eV, 3.6 at 6.4 eV and 3.0 at 7.6 eV.", "Light of 589 nm lies above the direct gap, so the index there is the real part of a complex one, which we haven't tested and which can change fast with the wavelength. The mean index doesn't rise from 656 nm to 486, where it is 2.39 and 2.34, so it has no Abbe number.", "The mean indices, the absorption, its onsets and the efficiency are from n and k averaged over the three principal polarisations, whose permittivities are the eigenvalues of the complex tensor. The electronic permittivity is the mean of those eigenvalues in the static limit, and so needn't be the mean index squared. At 589 nm the three polarisations have indices of 2.11, 2.18 and 2.78, and coefficients 4πk/λ of 0.05, 0.14 and 11 per μm. The onsets that are given for single polarisations are for linear ones, which needn't be these. Where the polarisations differ much, a real film or powder can be far from their mean, depending on its grains' size and orientation.", "Sunlight (AM1.5G) offers 18.1 mA/cm² above the band gap of 1.86 eV, of which a film 500 nm thick on a mirror, with no reflection at its front, absorbs 17.2. With only the radiative loss of a perfect absorber with that gap, a film's efficiency would be 24.7%."]}, "run_times": {"this_property": ["HSE06 single point with band energies (8 atoms, 48 k-points, bands at 1 k-point): 14 s on 16 vCPUs (Intel Xeon).", "r²SCAN+rVV10 single point with independent-particle optics (8 atoms, 100 k-points, 71 bands, k·p interpolation between the k-points): 74 s on 4 vCPUs (Intel Xeon).", "r²SCAN+rVV10 single point with independent-particle optics (8 atoms, 100 k-points, 1 k-point for the optics, 15 empty bands): 58 s on 4 vCPUs (Intel Xeon).", "Together these used 13 vCPU-minutes."]}}